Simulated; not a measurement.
{"formula": "W0.5Cr0.5B", "space_group": "I4_1/amd", "property": "random alloy", "of": {"alloy": "W1-xCrxB", "x": 0.5}, "method": {"name": "r²SCAN on a special quasirandom cell of 64 atoms, at 0 K and without the entropy of mixing", "program": "The DFT code, and icet 4.0 for the arrangement", "known_error": "We have no test on such alloys, and in our tests on eight alloys of two metals, the mixing energy missed the measured or fitted one by 17 meV per atom on average, and by 48 in Cu–Au."}, "notes": ["The cell's spins were started in the antiferromagnetic order that was found for CrB. No other start was tried, so a lower state may exist, and a real alloy's spins may be disordered. The mixing energy is taken from each end member's own lowest state, which for WB has no moments.", "In our tests on metals, r²SCAN made strong magnets' moments 14% too large on average, and gave moments to many that have no magnetic order, which can also shift a mixing energy.", "The distances are means over each shared site's 7 nearest atoms.", "The formation energy is relative to antiferromagnetic bcc Cr, bcc W and α-rhombohedral B.", "r²SCAN puts the magnetic metals Cr, Fe and Co too low in energy beside many of their compounds, so one that has been made can seem unstable, most of all where that element is among its competing phases. In our tests, the formation energies of CoSb, Co₂P, Zr₂Co, HfCo₂, FeGe, FeSi and Cr₃Si lay about 0.1 to 0.2 eV per atom above measured ones, but those of Pt's alloys with Cr or Fe (CrPt₃, FePt, FePt₃ and Fe₃Pt) lay about as far below."], "structure": {"origin_choice": 2, "cell": {"a": 3.041, "c": 16.368}, "sites": [[{"W": 0.5, "Cr": 0.5}, "8e", 0, 0.25, 0.072], ["B", "8e", 0, 0.25, 0.2185]], "relaxed_in": "r²SCAN", "starting_structure": "one between the relaxed WB and CrB, both begun in the structure of WB, which is a measured one from the Crystallography Open Database"}, "values": {"mixing_energy_meV_per_atom": 19.0, "interaction_parameter_eV_per_shared_site": 0.152, "formation_energy_eV_per_atom": -0.383, "net_spin_moment_μB_per_atom": null, "mean_sizes_of_spin_moments_in_atomic_spheres_μB": {"Cr": 1.02}, "density_g_per_cm3": 11.3, "volume_Å3_per_atom": 9.46, "volume_above_vegards_law_percent": 2.3, "mean_nearest_neighbour_distances_Å": {"W–B": 2.31, "Cr–B": 2.25}}, "ground_state": {"method": "r²SCAN", "program": "dft", "energy_above_hull_meV_per_atom": 22}, "notes_on_the_results": {"notes": ["The mixing energy takes the end members on the cell's own k-points, and would be 18.9 meV per atom with them on their usual meshes. In our tests on small cells of metals, the k-points left errors of up to 4 meV per atom in the mixing energy.", "The cell's net moment of 0.04 μB per atom doesn't count as a value, since it depends on how this one arrangement shares the atoms between the two directions of spin.", "The structure is the supercell's average, in WB's symmetry, and the atoms lie up to 0.11 Å from its sites. A learned potential took the relaxation's first steps, and DFT finished it.", "Another structure of this formula, one from the Materials Project in space group Amm2, lies 20 meV per atom below the crystal. That structure has a formation energy of −0.402 eV per atom and 9.5 Å³ per atom, and is listed with 4 atoms in its primitive cell. On its own mesh of k-points, that structure's gap is zero in r²SCAN."]}, "run_times": {"this_property": ["r²SCAN single point, 5 runs (8 atoms): from 6 s (100 k-points, spin-polarised) to 9 s (1,024 k-points) on 4 vCPUs (AMD EPYC), summing to 36 s.", "r²SCAN relaxation (8 atoms, 576 k-points, 6 steps): 10 s on 4 vCPUs (AMD EPYC).", "r²SCAN single point with band energies (8 atoms, 675 k-points, bands at 255 k-points): 11 s on 4 vCPUs (AMD EPYC).", "r²SCAN single point with density of states (8 atoms, 243 k-points, 1,944-point k-mesh for the density of states): 8 s on 4 vCPUs (AMD EPYC).", "r²SCAN+SOC single point with density of states (8 atoms, 243 k-points, 1,944-point k-mesh for the density of states): 10 s on 16 vCPUs (AMD EPYC).", "The learned potential PET-OMat, first guess at the structure, which DFT may not use (8 atoms): 8 s on 4 vCPUs (AMD EPYC).", "r²SCAN single point, 15 runs: from 7 s (8 atoms, 576 k-points, light settings) to 38 s (8 atoms, 1,440 k-points) on 4 vCPUs (Intel Xeon), summing to 4.0 min.", "r²SCAN single point, 9 runs (spin-polarised): from 9 s (16 atoms, 288 k-points, light settings) to 18 min (64 atoms, 180 k-points) on 16 vCPUs (Intel Xeon), summing to 21 min.", "r²SCAN relaxation, 2 runs (8 atoms, 675 k-points, 6 steps): 12 to 14 s each on 4 vCPUs (Intel Xeon).", "r²SCAN relaxation, 6 runs (spin-polarised): from 10 s (8 atoms, 576 k-points, 9 steps) to 14 min (64 atoms, 72 k-points, 5 steps) on 16 vCPUs (Intel Xeon), summing to 16 min.", "r²SCAN single point with band energies (16 atoms, 800 k-points, bands at 442 k-points, spin-polarised): 76 s on 16 vCPUs (Intel Xeon).", "The learned potential PET-OMat, relaxations of the shaken end members, with the choice of their supercell (64 atoms): 15 s on 4 vCPUs (AMD EPYC).", "icet and the learned potential PET-OMat, search for a special quasirandom structure, and its relaxation to start DFT from (64 atoms): 41 s on 4 vCPUs (AMD EPYC).", "Together these used 11 vCPU-hours.", "Of these, the runs added for a random alloy's supercell (methods run: r²SCAN, a learned potential) used 11 vCPU-hours.", "A calculation may also rest on runs that weren't added for it.", "Its runs, timed or not, include those on its pure end members."]}}